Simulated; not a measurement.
{"formula": "Ca4PuTe5", "space_group": "I4/mmm", "property": "orbital make-up of the electronic states", "method": {"name": "r²SCAN+rVV10, with Löwdin's projections of the states", "program": "our DFT code", "known_error": "In our tests on 61 crystals, our DFT code and VASP agreed within 0.05 eV on a centre and 1 point on a share nine times in ten, but another choice of orbitals often changes a share by 10 to 60% of itself, and typically moves a centre by 0.1 eV, or by 0.3 for an early metal's d and 0.7 for a metal's p."}, "notes": ["Our DFT code projects the states on free atoms' orbitals, made orthogonal by Löwdin's method, and our own script averages over energy, so counts and shares are approximate.", "A shell's centre is the mean energy of the middle 80% of its filled states, over all its element's atoms, and its marks are the means around their 10% and 90% points. Its count includes its share of the bonds, so a formally empty shell has one too.", "Energies are from the Fermi level, and states are counted down to −12 eV, or −17 for Pu 6d, Te 5s and Te 5p. A shell may have gaps between its marks, so its centre is a mean and needn't be a level. Weight in a distant band can pull a mark far out, and the centre too.", "In reality the 5f states of Pu are much changed by spin–orbit coupling and by correlation, which are left out, so their figures are only a rough guide.", "Densities of states are of both spins, and are converged to about 5%, except beside narrow peaks and in dips. Those at the Fermi level are averaged over about 0.1 eV, so beside a steep edge they take in its tail.", "The rest of the states lies in shells that aren't named, such as most elements' outer s, or in no orbital, as between the atoms. Most metals' empty p shells aren't projected on, so their neighbours' counts and shares take in part of that weight.", "The empty d shell of Ca is projected on for the shares, and not for the counts.", "The d shells of Ca and Pu are wide enough to take in part of the neighbours' states, so their weight in the filled states and at the Fermi level can be too high.", "These states are calculated without spin–orbit coupling, which would split Te 5p.", "The remaining notes are on the crystal's structure and ground state.", "A partly filled 5f shell has several states in r²SCAN, and a calculation can end in one that is up to 0.1 eV per atom above the lowest, with another gap and another ranking of the magnetic orders. In our tests, r²SCAN's volumes for metals with moments on plutonium ran from 6% too small to 10% too large.", "The ground state's moments on plutonium are the spins alone, without the orbital moments that spin–orbit coupling brings. The real moments on plutonium, and their order, may be quite different, and in many such metals they vanish.", "DFT can miss strong correlation in the 5f bands of plutonium, so the real states at the Fermi level may be quite different.", "r²SCAN+rVV10 can give a metal moments that are too large, or that the real one lacks, and can choose the wrong order."], "structure": {"cell": {"a": 4.48, "c": 31.826}, "sites": [["Ca", "4e", 0, 0, 0.2005], ["Ca", "4e", 0, 0, 0.3997], ["Pu", "2a", 0, 0, 0], ["Te", "2b", 0, 0, 0.5], ["Te", "4e", 0, 0, 0.1009], ["Te", "4e", 0, 0, 0.3001]], "relaxed_in": "r²SCAN+rVV10", "starting_structure": "a calculated one from the Alexandria database"}, "values": {"filled_shells": {"Pu 6d": {"electrons_per_atom": 2.0, "centre_eV": null, "lower_mark_eV": null, "upper_mark_eV": -1.1}, "Pu 5f": {"electrons_per_atom": 5.7, "centre_eV": -0.69, "lower_mark_eV": -1.4, "upper_mark_eV": -0.2}, "Te 5s": {"electrons_per_atom": 1.8, "centre_eV": -11.93, "lower_mark_eV": -12.3, "upper_mark_eV": -11.7}, "Te 5p": {"electrons_per_atom": 5.1, "centre_eV": -3.52, "lower_mark_eV": -4.7, "upper_mark_eV": -2.7}}, "states_at_the_fermi_level_per_eV_per_atom": 0.17, "mean_states_per_eV_per_atom_in_ranges_from_the_fermi_level": {"−1.5 to 0 eV": 0.4, "−0.3 to 0 eV": null, "0 to 0.3 eV": 0.17, "0 to 1.5 eV": 0.37}, "shares_at_the_fermi_level_percent": {"Pu 5f": 61, "Pu 6d": 16, "Ca 3d": 15, "Te 5p": 6, "the rest": 2}, "states_at_the_fermi_level_per_eV_per_atom_of_its_element": {"Ca 3d": 0.065, "Pu 6d": 0.27, "Pu 5f": 1.04, "Te 5s": 0.001, "Te 5p": 0.02}}, "ground_state": {"method": "r²SCAN+rVV10", "program": "our DFT code", "energy_above_hull_meV_per_atom": 12, "magnetic_order": "ferromagnetic"}, "notes_on_the_results": {"notes": ["Part of Pu 6d lies far down, among the s bands, which pull its lower mark down to −12.1 eV, and can pull its centre too, which comes out at −4.68 eV, so neither is given as a value.", "No value is given for the mean density of states from −0.3 to 0 eV, since the k-mesh may be too coarse for it.", "Unaveraged, the density of states per eV and atom is under 0.002, as in a gap or a very light band, from about −1.88 to −1.13 eV."]}, "run_times": {"this_property": ["Our DFT code, r²SCAN+rVV10 single point with density of states, 2 runs (10 atoms, 8×8×8 k-mesh, 15×15×15 k-mesh for the density of states, spin-polarised): 3.9 to 4.5 min each on 16 vCPUs (Intel Xeon).", "Of these, the runs added for the analysis of the shells (methods run: r²SCAN+rVV10) used 62 vCPU-minutes.", "Of these, the runs added for the analysis of the Fermi level (methods run: r²SCAN+rVV10) used 71 vCPU-minutes.", "A calculation may also rest on runs that weren't added for it."]}}